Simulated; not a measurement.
{"material": "Ia-3 Lu₂O₃(110) on Im-3m Nb(110)", "what": "A dielectric film's permittivity, and the inverse capacitance of its ideal interface, calculated in r²SCAN+rVV10", "check_against_measurements": "The interface capacitance from this method failed its check against measurements, so it is only an ideal, abrupt interface's and shouldn't be taken for a real device's. On six measured capacitors it did worse than guessing, being about 60 m²/F too low for two of amorphous Al₂O₃, for which sapphire stood in, and from 7 too low to 9 too high for the others. The permittivities were far better than guessing, but also missed the bars that were set beforehand: the static one through a few crystals with soft modes, and the electronic one narrowly.", "cell": {"method": "Both lattices are from r²SCAN+rVV10 in VASP, and the electrode is strained to fit the film. This is the pair's smallest fit, whose faces needn't be those that would grow. The learned potential PET-MAD, with D3's dispersion, relaxed 32 placings and chose the endings and how the two lie. r²SCAN+rVV10 in our DFT code then relaxed the stack to 0.01 eV/Å, within any symmetry that it nearly had, and with the electrode's last 3 Å held where that potential left it. The DFT runs have no spin. It wasn't searched for unstable modes, and nothing tests whether the two would react.", "film": {"bulk_lattice_lengths_A": [10.239, 10.239, 10.239], "atoms": 140, "thickness_between_outer_atoms_A": 24.5, "plane_at_the_interface_before_relaxing": "4 Lu and 6 O"}, "electrode": {"bulk_lattice_lengths_A": [3.294, 3.294, 3.294], "atoms": 45, "thickness_between_outer_atoms_A": 9.3, "plane_at_the_interface_before_relaxing": "9 Nb", "strain_in_the_plane": "+3.6% and +3.6%"}, "shortest_distance_across": "2.05 Å, from the electrode's Nb to the film's O"}, "definitions": "The permittivity is along the film's normal. For a film of thickness t, 1/C per area is t/(ε ε₀) plus this one interface's inverse capacitance, and a capacitor's other interface adds its own. t counts from where the film would begin if all its atoms had the density of its middle, and each Å by which that plane is moved into the film adds 11.29/ε m²/F. A negative value only means that the film acts thinner than t. The added oxide thickness is the same quantity in Å of SiO₂. The electrode's imperfect screening is included. A small part of that, the Fermi level's rise within its bands, was worked out from its levels outside the program. Here t counts from 0.96 Å above the electrode's highest atom. Our DFT code's own output counts t from the input's dielectric_boundary, midway between the two sides, and lacks that small part, so it prints another value.", "with_relaxed_ions": {"method": "r²SCAN+rVV10, on 3×3 k-points with 0.15 eV of Gaussian smearing. A charged sheet over the film draws in 3×10¹² holes per cm², and the values come from a straight line through the potential's change in the film. The ions relax in its field, at 0 K, with the film free along its normal and in shear but clamped in its plane. Constant forces cancel those that the first relaxation left. Electrons were tried first, with frozen ions, and gave no value.", "program": "Our DFT code (PAW, 500 eV)", "known_error": "The permittivity was a median of 4% from measurements at room temperature, on 39 crystals, but four of the five measured above 30 came out 18 to 110% too high. The inverse capacitance failed its check, and in trials on about 40 stacks a thicker film, a tighter relaxation or an electrode's finer k-mesh moved it by up to 0.8 m²/F, but for one that then fell into another structure.", "warnings": ["Some of these results are doubtful; see the notes after them."], "errors_from_the_lines_bend_and_any_leak_alone": {"permittivity": 0.02, "inverse_capacitance_m2_per_F": 0.01}, "static_permittivity": 12.4, "inverse_interface_capacitance_m2_per_F": -0.3, "added_oxide_thickness_A": -0.1, "notes_on_the_results": {"warnings": ["The gate stack's results may be far off because 0.5% of the carriers leaked into the film. Try fewer carriers or a smaller smearing width. If the film atoms closest to the channel are conducting, move dielectric_boundary past them."]}}, "with_frozen_ions": {"method": "r²SCAN+rVV10, on 3×3 k-points with 0.15 eV of Gaussian smearing. A charged sheet over the film draws in 3×10¹² holes per cm², and the values come from a straight line through the potential's change in the film. The ions are frozen. Electrons were tried first, with frozen ions, and gave no value.", "program": "Our DFT code (PAW, 500 eV)", "known_error": "The permittivity was 5% too high on average, against 36 measured crystals. This inverse capacitance wasn't compared with measurements. A k-mesh twice as fine moved it by up to 0.3 m²/F on ten electrodes. VASP repeated it within 0.5 on five of the six stacks that had a value in both codes.", "errors_from_the_lines_bend_and_any_leak_alone": {"permittivity": 0.008, "inverse_capacitance_m2_per_F": 0.08}, "electronic_permittivity": 3.95, "inverse_interface_capacitance_m2_per_F": -1.7, "added_oxide_thickness_A": -0.6}, "bulk_crystal": {"method": "The dielectric response of the film's bulk crystal in r²SCAN+rVV10, along the film's normal, at 0 K and in a fixed cell", "program": "our DFT code", "known_error": "Against measurements, the electronic value was 5% too high on average (41 crystals). The static one was a median of 5% off (43), but up to 60% too high where a mode is soft, and over three times too high in rutile.", "pressure_at_this_lattice_GPa": 4.4, "static_permittivity": 11.8, "electronic_permittivity": 3.94}, "structure": {"about": "As relaxed above. The first 140 atoms are the film's.", "cell_in_the_plane_A": [[8.868, 0.0], [-2.956, 8.36]], "symbols": "O Lu O O Lu Lu O O Lu O Lu O O O Lu Lu O O O Lu O Lu O O Lu Lu O O Lu O Lu O O O Lu Lu O O O Lu O Lu O O Lu Lu O O Lu O Lu O O O Lu Lu O O O Lu O Lu O O Lu Lu O O Lu O Lu O O O Lu Lu O O O Lu O Lu O O Lu Lu O O Lu O Lu O O O Lu Lu O O O Lu O Lu O O Lu Lu O O Lu O Lu O O O Lu Lu O O O Lu O Lu O O Lu Lu O O Lu O Lu O O O Lu Lu O O O Lu Nb Nb Nb Nb Nb Nb Nb Nb Nb Nb Nb Nb Nb Nb Nb Nb Nb Nb Nb Nb Nb Nb Nb Nb Nb Nb Nb Nb Nb Nb Nb Nb Nb Nb Nb Nb Nb Nb Nb Nb Nb Nb Nb Nb Nb", "positions_A": "3.77 8.30 41.33; 7.12 4.39 41.11; -2.21 6.46 41.25; 3.47 1.53 41.10; 4.43 6.32 40.92; 1.49 2.13 40.88; -0.61 2.56 41.06; 2.28 6.04 40.73; 1.74 8.20 40.73; 5.14 4.18 40.69; 7.56 0.98 39.63; 2.11 3.40 39.37; -0.87 4.93 39.31; 0.94 0.86 39.33; -1.68 7.06 39.23; 4.23 2.83 39.30; 0.44 7.45 39.07; 4.93 7.16 39.04; 5.45 1.03 39.08; 1.29 5.39 38.96; 5.18 4.08 37.72; 1.25 2.22 37.58; 7.86 2.03 37.64; 2.50 6.41 37.44; 4.43 0.00 37.36; 7.36 4.17 37.34; 3.39 1.94 37.31; -1.99 6.33 37.13; 4.62 6.14 37.13; 0.70 4.25 37.03; 4.59 2.99 35.80; 0.44 7.31 35.70; 0.97 1.23 35.69; 5.44 0.90 35.61; 7.57 1.32 35.55; 1.66 5.49 35.53; 4.92 7.53 35.44; 6.72 3.42 35.37; 3.78 4.95 35.37; -1.69 7.44 35.28; 0.80 4.17 34.02; 4.23 0.14 33.94; 3.65 2.34 33.94; 6.60 5.94 33.78; 1.45 2.08 33.69; 4.42 6.26 33.69; 2.23 6.58 33.61; 8.13 1.83 33.47; -1.31 4.03 33.45; 2.11 -0.01 33.36; 1.65 5.08 32.10; 5.06 7.58 32.02; 5.05 0.74 32.01; 3.91 4.99 31.94; 4.21 2.84 31.86; -1.69 7.04 31.85; 6.34 3.27 31.77; 1.95 2.94 31.70; -0.47 5.22 31.69; 7.18 1.17 31.61; -0.73 8.27 30.34; 4.22 6.39 30.26; 1.95 6.20 30.25; -0.47 2.22 30.10; 7.37 4.17 30.02; 4.41 -0.01 30.02; 6.34 6.12 29.93; 3.92 2.15 29.78; 1.65 1.95 29.77; 6.60 0.07 29.69; -1.31 7.17 28.43; 6.34 3.12 28.34; 3.92 5.41 28.33; -0.47 5.07 28.26; 1.66 5.50 28.18; 7.56 1.31 28.18; 1.96 3.35 28.10; 0.81 7.61 28.02; 0.81 0.77 28.02; 4.22 3.26 27.93; 3.76 8.35 26.67; 7.18 4.31 26.59; -2.26 6.51 26.58; 3.64 1.76 26.43; 4.41 6.26 26.33; 1.46 2.08 26.34; -0.73 2.40 26.26; 2.22 6.01 26.10; 1.64 8.21 26.09; 5.07 4.17 26.01; 7.56 0.89 24.76; 2.10 3.40 24.67; -0.86 4.92 24.66; 0.95 0.81 24.60; -1.71 7.02 24.50; 4.22 2.86 24.50; 0.42 7.45 24.41; 4.90 7.11 24.33; 5.43 1.04 24.33; 1.26 5.35 24.26; 5.18 4.09 22.98; 1.26 2.21 22.92; 7.86 2.02 22.92; 2.49 6.40 22.75; 4.40 -0.01 22.66; -1.50 4.17 22.66; 3.38 1.95 22.58; -2.00 6.32 22.43; 4.61 6.13 22.38; 0.69 4.25 22.34; 4.60 2.99 21.06; 0.44 7.31 20.98; 0.95 1.22 21.01; 5.43 0.88 20.90; 7.56 1.29 20.86; 1.67 5.50 20.85; 4.91 7.51 20.68; 6.72 3.41 20.68; 3.78 4.93 20.62; -1.70 7.45 20.60; 0.77 4.20 19.33; 4.25 0.12 19.21; 3.64 2.30 19.21; 6.62 5.94 19.08; 1.43 2.10 19.01; 4.41 6.21 18.84; 2.26 6.59 18.96; 8.13 1.82 18.81; -1.34 4.01 18.75; 2.12 0.02 18.70; 1.56 5.14 17.49; 5.15 7.50 17.19; 5.10 0.59 17.20; 3.71 4.92 17.17; 4.13 2.75 17.12; -1.61 7.05 17.27; 6.25 3.26 17.21; 1.78 2.97 17.05; -0.59 5.15 16.85; 7.17 1.11 17.04; 1.09 3.21 6.00; -0.55 3.67 8.12; 1.09 3.23 10.36; -0.49 3.77 12.64; 1.43 3.09 15.03; 0.10 6.00 6.00; -1.54 6.46 8.12; 0.11 5.97 10.41; -1.58 6.46 12.65; 0.13 5.97 14.83; 2.08 0.42 6.00; 0.43 0.89 8.12; 2.08 0.39 10.33; 0.49 0.86 12.46; 2.05 0.38 14.60; 6.67 4.14 6.00; 5.03 4.60 8.12; 6.69 4.16 10.38; 5.10 4.67 12.65; 6.78 4.09 15.26; 5.69 6.93 6.00; 4.05 7.39 8.12; 5.68 6.89 10.39; 3.95 7.40 12.69; 5.44 7.10 14.89; 7.66 1.35 6.00; 6.02 1.81 8.12; 7.67 1.36 10.33; 6.03 1.83 12.40; 7.84 1.64 14.33; 4.37 2.28 6.00; 2.73 2.74 8.12; 4.39 2.31 10.31; 2.73 2.80 12.46; 4.41 2.35 14.31; 3.39 5.07 6.00; 1.75 5.53 8.12; 3.39 5.09 10.41; 1.77 5.55 12.65; 3.48 5.13 14.96; 2.40 7.86 6.00; 0.76 8.32 8.12; 2.42 7.85 10.37; 0.74 8.28 12.55; 1.96 8.03 15.16"}, "run_times": ["structure search with the learned potential PET-MAD and D3 (185 atoms): 391 s on 16 vCPUs (AMD EPYC).", "r²SCAN+rVV10 relaxation of the stack in our DFT code (185 atoms): 1,517 s on 32 vCPUs (AMD EPYC).", "r²SCAN+rVV10 gating of the stack with frozen ions in our DFT code, 2 runs (185 atoms): 1,043 to 1,163 s each on 32 vCPUs (AMD EPYC).", "r²SCAN+rVV10 gating of the stack with relaxed ions in our DFT code (185 atoms): 3,590 s on 60 vCPUs (Intel Xeon).", "r²SCAN+rVV10 dielectric response of the bulk crystal in our DFT code (40 atoms): 186 s on 32 vCPUs (AMD EPYC)."]}